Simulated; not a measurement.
{"formula": "Sr2Pd4Sn3Si", "space_group": "P-4m2", "property": "electric field gradients and quadrupole couplings", "method": {"name": "r²SCAN", "program": "our DFT code", "known_error": "In our tests on 74 crystals, 83 quadrupole couplings of various elements lay typically 10% from the measured ones, and within 25% four times in five, though small ones can be far off."}, "notes": ["The gradients are for atoms at rest. Vzz is the tensor's principal value of largest size. A coupling is the size of eQVzz/h, for the isotope's tabulated quadrupole moment Q (Stone, IAEA, INDC(NDS)-0833, 2021). A site's number counts its element's sites in the structure's order.", "Spin–orbit coupling is left out, which can move the gradients at and beside Sn. In our tests it moved some heavy elements' by next to nothing, and Bi's in Bi₂Se₃ by over half."], "caution": "Some of these results are doubtful; see the notes after them.", "values": {"sites": {"Sr": {"Vzz_1e21_V_per_m2": 0.71, "asymmetry": 0.29, "isotope": "87Sr", "quadrupole_coupling_size_MHz": 5.21, "highest_NQR_line_MHz": 0.862}, "Pd1": {"Vzz_1e21_V_per_m2": 2.74, "asymmetry": 0.0, "Vzz_axis": "along c", "isotope": "105Pd", "quadrupole_coupling_size_MHz": 43.8, "highest_NQR_line_MHz": 13.1}, "Pd2": {"Vzz_1e21_V_per_m2": 2.83, "asymmetry": 0.0, "Vzz_axis": "along c", "isotope": "105Pd", "quadrupole_coupling_size_MHz": 45.2, "highest_NQR_line_MHz": 13.6}, "Pd3": {"Vzz_1e21_V_per_m2": 1.15, "asymmetry": 0.16, "Vzz_axis": "at right angles to c", "isotope": "105Pd", "quadrupole_coupling_size_MHz": 18.3, "highest_NQR_line_MHz": 5.47}, "Sn1": {"Vzz_1e21_V_per_m2": -14.6, "asymmetry": 0.0}, "Sn2": {"Vzz_1e21_V_per_m2": 1.27, "asymmetry": 0.33}, "Si": {"Vzz_1e21_V_per_m2": -3.16, "asymmetry": 0.0}}}, "structure": {"cell": {"a": 4.56, "c": 10.67}, "sites": [["Sr", "2g", 0, 0.5, 0.2544], ["Pd", "1a", 0, 0, 0], ["Pd", "1b", 0.5, 0.5, 0], ["Pd", "2g", 0, 0.5, 0.6179], ["Sn", "1c", 0.5, 0.5, 0.5], ["Sn", "2g", 0, 0.5, 0.872], ["Si", "1d", 0, 0, 0.5]], "relaxed_in": "r²SCAN", "starting_structure": "a calculated one from the Alexandria database"}, "ground_state": {"method": "r²SCAN", "program": "our DFT code", "energy_above_hull_meV_per_atom": 57, "magnetic_order": "none"}, "notes_on_the_results": {"notes": ["At Pd2, a coarser mesh of k-points changes the gradient by 5%.", "At Pd3, a coarser mesh of k-points changes the gradient by 8%.", "By Löwdin's projections, Pd1's d orbitals hold 9.35 electrons, and dxy + dx²−y² − (dxz + dyz)/2 − dz² is −0.03, with z along the axis of Vzz; Pd2's d orbitals hold 9.35 electrons, and dxy + dx²−y² − (dxz + dyz)/2 − dz² is −0.02, with z along the axis of Vzz; Pd3's d orbitals hold 9.31 electrons, and dxy + dx²−y² − (dxz + dyz)/2 − dz² is +0.03, with z along the axis of Vzz. These counts move charge from anions to cations, so they compare only between sites with like neighbours, and to about 0.03 electron. A positive imbalance makes Vzz more positive, but uneven p orbitals, which aren't counted, often outweigh it.", "The gradient at Pd1, Pd2 and Pd3 is what is left of large parts that cancel. In our repeats of gradients over 0.3 × 10²¹ V/m² that passed our other checks, our DFT code's and VASP's sizes differed by over a quarter at 3 of 36 sites of Pd and 12 of 55 of Pt.", "At Sr, Sn1, Sn2 and Si, a coarser mesh of k-points may change the gradient by up to a quarter, or by 0.04 × 10²¹ V/m² where it is small."]}, "run_times": {"this_property": ["Our DFT code, r²SCAN single point with electric field gradients (10 atoms, 1,800 k-points): 31 s on 16 vCPUs (AMD EPYC).", "Our DFT code, r²SCAN single point with electric field gradients (10 atoms, 784 k-points): 49 s on 4 vCPUs (AMD EPYC).", "Our DFT code, r²SCAN single point (10 atoms, 384 k-points): 38 s on 4 vCPUs (AMD EPYC).", "Together these used 14 vCPU-minutes."]}}